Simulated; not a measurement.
{"formula": "InCrO3", "space_group": "Pnma", "property": "vacancy", "of": {"defect": "Cr vacancy", "charge": 0}, "method": {"name": "r²SCAN+U (U = 1 eV on Cr) supercell, relaxed in a fixed cell", "program": "dft", "known_error": ""}, "notes": ["It is in an antiferromagnetic supercell of 80 atoms that repeats every 10.3 Å.", "With a U, the energy of elemental Cr has a shift that is fitted to measured formation enthalpies.", "In the compound the chemical potential of Cr is at most its element's, and wherever it is lower, the vacancy costs less by as much.", "Only the neutral defect was calculated, though in a crystal with a gap a charged one may cost less.", "The remaining notes are on the crystal's structure and ground state.", "In our tests on oxides, the gap in r²SCAN with a U missed measured ones by 0.5 eV on average, and was about as often too wide as too narrow.", "r²SCAN+U can choose the wrong magnetic order, or give one to a crystal that really has none."], "structure": {"cell": {"a": 5.37, "b": 7.573, "c": 5.172}, "sites": [["In", "4c", 0.0612, 0.25, 0.4794], ["Cr", "4a", 0, 0, 0], ["O", "4c", 0.4415, 0.25, 0.6255], ["O", "8d", 0.1955, 0.5666, 0.6919]], "relaxed_in": "r²SCAN+U (U = 1 eV on Cr)", "starting_structure": "a calculated one from the Materials Project"}, "values": {"formation_energy_with_its_atom_put_in_its_element_eV": 7.55, "element_as": "Cr's fitted energy", "change_of_net_moment_muB": 4.0}, "ground_state": {"method": "r²SCAN+U", "program": "dft", "energy_above_hull_meV_per_atom": 39, "magnetic_order": "antiferromagnetic"}, "notes_on_the_results": {"notes": ["Relaxing moves the nearest atoms: 6 O by 0.10 to 0.27 Å outwards.", "The crystal's gap in r²SCAN+U is 1.99 eV, and the vacancy leaves 3.0 empty states in it, about 0.4 eV above the valence band (from 0.0 to 0.5 eV in this cell).", "If Cr's charge in the crystal is +3, as was assumed, its vacancy leaves three holes. A U can hold them on single atoms, so relaxations were started with them on chosen atoms, and with none chosen. In the lowest, they go partly to 2 Cr at 3.8 Å from the empty site. The moment within those atoms' spheres is 1.7 μB, against 2.4 in the crystal. Of the three starts, one ended in that state. The start on 2 Cr at 3.7 Å and 1 Cr at 3.8 Å ended with them partly on 2 Cr at 3.7 Å and 1 Cr at 3.8 Å, 0.08 eV higher, and with a net moment of 2.0 μB in the cell against the lowest's 4.0. The start on 2 Cr at 3.7 Å and 1 Cr at 5.3 Å ended with them partly on 2 Cr at 3.7 Å and 2 Cr at 3.8 Å, 0.16 eV higher, and with a net moment of 2.0 μB in the cell against the lowest's 4.0. No start put a lone hole on a single anion. Other placements may be lower.", "A learned potential (PET-OMat) gave DFT its first guess, and found no other low minimum by pushing the atoms around this vacancy. Four further starting structures for DFT had a new bond between two of the vacancy's anions, or one anion moved into the empty site. Those gave no clearly lower form. Also relaxed: the same site from a starting structure with an anion in the empty site, 0.09 eV higher (its largest move is In's 0.38 Å); the same site from a starting structure with bonded anions, 2.14 eV higher (its largest move is O's 1.23 Å and its shortest new contact is O–O at 1.48 Å); the same site from a starting structure with an anion in the empty site, 2.26 eV higher (its largest move is O's 1.02 Å and its shortest new contact is O–O at 1.51 Å); the same site from a starting structure with bonded anions, 2.64 eV higher."]}, "run_times": {"this_property": ["The learned potential PET-OMat, relaxations of a supercell with a vacancy (79 atoms, 1 defect position): 85 s on 16 vCPUs (AMD EPYC).", "r²SCAN+U relaxation in a fixed cell, 16 runs (8 k-points, spin-polarised): from 51 s (80 atoms, 6 steps) to 5.5 min (79 atoms, 16 steps) on 16 vCPUs (AMD EPYC), summing to 56 min.", "r²SCAN+U single point (20 atoms, 32 k-points, spin-polarised): 18 s on 4 vCPUs (AMD EPYC).", "r²SCAN+U single point, 3 runs (spin-polarised): from 15 s (20 atoms, 108 k-points) to 2.0 min (79 atoms, 3×3×3 k-mesh) on 16 vCPUs (AMD EPYC), summing to 3.5 min.", "Together these used 16 vCPU-hours.", "Its runs, timed or not, include those on the perfect crystal, but not any shared ones behind its element's energy."]}}